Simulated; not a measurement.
{"series": "Crystals in P-62m with 1+2 P, 3 Ru and 3 X in the primitive cell: Hall coefficients", "what_changes": "the element X, and at times its site or the structure's type", "about": "These values are gathered from the members' own records, and the series may have further members that aren't given here. A pair of members is compared in the methods that have both. The methods disagree on it if two put it in opposite orders, each by more than any stated margin, and it's otherwise too close to tell if one is within that margin. Signs are counted likewise. A percentage is null where the mean size is within the margin. Agreement between methods doesn't show that they're right.", "quantities": [{"quantity": "the mean weak-field Hall coefficient at 295 K, for equal mean free paths, in 1e-10 m³/C", "methods_and_checks": ["Plane-wave PAW DFT, on perfect crystals at zero pressure, some of which may really be disordered, or stable only at another pressure or temperature. The main method is r²SCAN. Every method takes the main one's 0 K lattice. The transport is semiclassical, and the scattering isn't calculated: all states are assumed to have equal paths. The mean is a third of the Hall tensor's trace, and is negative for electrons. Our Hall coefficients missed their lab check, which was fixed beforehand for equal paths. In 15 nonmagnetic compounds at room temperature, two of them silicides and none an aluminide, the main method's differed from the measured ones by a median 59%, with one sign wrong, and 5 of 14 elements' signs were wrong too. For equal times the compounds' differed by 57%, with no sign wrong. With the phonons' own scattering they differed by 39%, with no sign wrong, in the 14 that gave a value. Most of the measurements are of films or were read off figures, and three doubtful ones were left out. Other studies of three of our worst misses, which we looked for only afterwards, differ from those used by up to tenfold and lie nearer to ours, so these figures may overstate our errors up to twofold."], "members": [{"member": "ScRuP (P-62m)", "note": "In HSE06 the program warned of a possible lower state, with a gap or unpaired spins, though true metals can get that warning too. None was searched for. In r²SCAN its ρλ differs 15-fold between directions, so a polycrystal's Hall coefficient can lie far from this mean.", "r²SCAN": 15.5, "PBEsol": 15.1, "LAK": 17.1, "HSE06": 12.4, "r²SCAN with spin–orbit coupling": 15.8}, {"member": "TiRuP (P-62m)", "note": "In HSE06 the program warned of a possible lower state, with a gap or unpaired spins, though true metals can get that warning too. None was searched for. For a field along at least one axis, the Hall coefficient's sign depends on the scattering. In r²SCAN its ρλ differs 3.5-fold between directions, so a polycrystal's Hall coefficient can lie far from this mean.", "r²SCAN": 3.96, "PBEsol": 4.49, "LAK": 3.83, "HSE06": 5.53, "r²SCAN with spin–orbit coupling": 4.09}, {"member": "ZrRuP (P-62m)", "note": "In HSE06 the program warned of a possible lower state, with a gap or unpaired spins, though true metals can get that warning too. None was searched for. For a field along at least one axis, the Hall coefficient's sign depends on the scattering. In r²SCAN its ρλ differs 4.3-fold between directions, so a polycrystal's Hall coefficient can lie far from this mean.", "r²SCAN": 6.76, "PBEsol": 7.68, "LAK": 5.77, "HSE06": 4.98, "r²SCAN with spin–orbit coupling": 6.56}, {"member": "HfRuP (P-62m)", "note": "In HSE06 the program warned of a possible lower state, with a gap or unpaired spins, though true metals can get that warning too. None was searched for. For a field along at least one axis, the Hall coefficient's sign depends on the scattering. In r²SCAN its ρλ differs 4.2-fold between directions, so a polycrystal's Hall coefficient can lie far from this mean.", "r²SCAN": 7.58, "PBEsol": 7.92, "LAK": 6.74, "HSE06": 4.63, "r²SCAN with spin–orbit coupling": 6.82}], "agreement": {"margin": 0.05, "all methods": {"on_each_member's_sign": {"agree": 4, "disagree": 0}, "on_each_pair's_order": {"agree": 3, "disagree": 3}}, "PBEsol against r²SCAN": {"on_each_member's_sign": {"agree": 4, "disagree": 0}, "on_each_pair's_order": {"agree": 6, "disagree": 0}, "mean_difference": 0.347, "mean_absolute_difference_as_percent_of_the_mean_size": 6.5, "mean_absolute_difference_in_changes_between_members_as_percent_of_their_mean_size": 11.7}, "LAK against r²SCAN": {"on_each_member's_sign": {"agree": 4, "disagree": 0}, "on_each_pair's_order": {"agree": 6, "disagree": 0}, "mean_difference": -0.09, "mean_absolute_difference_as_percent_of_the_mean_size": 10.5, "mean_absolute_difference_in_changes_between_members_as_percent_of_their_mean_size": 23.9}, "HSE06 against r²SCAN": {"on_each_member's_sign": {"agree": 4, "disagree": 0}, "on_each_pair's_order": {"agree": 3, "disagree": 3}, "mean_difference": -1.56, "mean_absolute_difference_as_percent_of_the_mean_size": 27.8, "mean_absolute_difference_in_changes_between_members_as_percent_of_their_mean_size": 42.8}, "r²SCAN with spin–orbit coupling against r²SCAN": {"on_each_member's_sign": {"agree": 4, "disagree": 0}, "on_each_pair's_order": {"agree": 6, "disagree": 0}, "mean_difference": -0.132, "mean_absolute_difference_as_percent_of_the_mean_size": 4.1, "mean_absolute_difference_in_changes_between_members_as_percent_of_their_mean_size": 9.9}}}, {"quantity": "the mean weak-field Hall coefficient at 295 K, for equal relaxation times, in 1e-10 m³/C", "methods_and_checks": ["Plane-wave PAW DFT, on perfect crystals at zero pressure, some of which may really be disordered, or stable only at another pressure or temperature. The main method is r²SCAN. Every method takes the main one's 0 K lattice. The transport is semiclassical, and the scattering isn't calculated: all states are assumed to have equal times. The mean is a third of the Hall tensor's trace, and is negative for electrons. Our Hall coefficients missed their lab check, which was fixed beforehand for equal paths. In 15 nonmagnetic compounds at room temperature, two of them silicides and none an aluminide, the main method's differed from the measured ones by a median 59%, with one sign wrong, and 5 of 14 elements' signs were wrong too. For equal times the compounds' differed by 57%, with no sign wrong. With the phonons' own scattering they differed by 39%, with no sign wrong, in the 14 that gave a value. Most of the measurements are of films or were read off figures, and three doubtful ones were left out. Other studies of three of our worst misses, which we looked for only afterwards, differ from those used by up to tenfold and lie nearer to ours, so these figures may overstate our errors up to twofold."], "members": [{"member": "ScRuP (P-62m)", "note": "In HSE06 the program warned of a possible lower state, with a gap or unpaired spins, though true metals can get that warning too. None was searched for. In r²SCAN its ρλ differs 15-fold between directions, so a polycrystal's Hall coefficient can lie far from this mean.", "r²SCAN": 13.5, "PBEsol": 13.4, "LAK": 14.0, "HSE06": 12.5, "r²SCAN with spin–orbit coupling": 13.7}, {"member": "TiRuP (P-62m)", "note": "In HSE06 the program warned of a possible lower state, with a gap or unpaired spins, though true metals can get that warning too. None was searched for. For a field along at least one axis, the Hall coefficient's sign depends on the scattering. In r²SCAN its ρλ differs 3.5-fold between directions, so a polycrystal's Hall coefficient can lie far from this mean.", "r²SCAN": 3.66, "PBEsol": 3.89, "LAK": 3.93, "HSE06": 6.0, "r²SCAN with spin–orbit coupling": 3.82}, {"member": "ZrRuP (P-62m)", "note": "In HSE06 the program warned of a possible lower state, with a gap or unpaired spins, though true metals can get that warning too. None was searched for. For a field along at least one axis, the Hall coefficient's sign depends on the scattering. In r²SCAN its ρλ differs 4.3-fold between directions, so a polycrystal's Hall coefficient can lie far from this mean.", "r²SCAN": 5.97, "PBEsol": 6.59, "LAK": 5.51, "HSE06": 6.15, "r²SCAN with spin–orbit coupling": 5.53}, {"member": "HfRuP (P-62m)", "note": "In HSE06 the program warned of a possible lower state, with a gap or unpaired spins, though true metals can get that warning too. None was searched for. For a field along at least one axis, the Hall coefficient's sign depends on the scattering. In r²SCAN its ρλ differs 4.2-fold between directions, so a polycrystal's Hall coefficient can lie far from this mean.", "r²SCAN": 5.88, "PBEsol": 6.27, "LAK": 5.47, "HSE06": 6.16, "r²SCAN with spin–orbit coupling": 5.27}], "agreement": {"margin": 0.05, "all methods": {"on_each_member's_sign": {"agree": 4, "disagree": 0}, "on_each_pair's_order": {"agree": 5, "disagree": 0, "too_close_to_tell": 1}}, "PBEsol against r²SCAN": {"on_each_member's_sign": {"agree": 4, "disagree": 0}, "on_each_pair's_order": {"agree": 6, "disagree": 0}, "mean_difference": 0.285, "mean_absolute_difference_as_percent_of_the_mean_size": 4.6, "mean_absolute_difference_in_changes_between_members_as_percent_of_their_mean_size": 7.8}, "LAK against r²SCAN": {"on_each_member's_sign": {"agree": 4, "disagree": 0}, "on_each_pair's_order": {"agree": 5, "disagree": 0, "too_close_to_tell": 1}, "mean_difference": -0.025, "mean_absolute_difference_as_percent_of_the_mean_size": 5.7, "mean_absolute_difference_in_changes_between_members_as_percent_of_their_mean_size": 12.0}, "HSE06 against r²SCAN": {"on_each_member's_sign": {"agree": 4, "disagree": 0}, "on_each_pair's_order": {"agree": 5, "disagree": 0, "too_close_to_tell": 1}, "mean_difference": 0.45, "mean_absolute_difference_as_percent_of_the_mean_size": 13.1, "mean_absolute_difference_in_changes_between_members_as_percent_of_their_mean_size": 34.2}, "r²SCAN with spin–orbit coupling against r²SCAN": {"on_each_member's_sign": {"agree": 4, "disagree": 0}, "on_each_pair's_order": {"agree": 6, "disagree": 0}, "mean_difference": -0.173, "mean_absolute_difference_as_percent_of_the_mean_size": 4.9, "mean_absolute_difference_in_changes_between_members_as_percent_of_their_mean_size": 10.2}}}, {"quantity": "the transverse magnetoresistance at 295 K, in 10 T and for a path of 10 nm, in %", "methods_and_checks": ["Plane-wave PAW DFT, on perfect crystals at zero pressure, some of which may really be disordered, or stable only at another pressure or temperature. The main method is r²SCAN. Every method takes the main one's 0 K lattice. The transport is semiclassical, and the scattering isn't calculated: all states are assumed to have equal paths. It's a mean over three axes at right angles, and has no lab check."], "members": [{"member": "ScRuP (P-62m)", "note": "In HSE06 the program warned of a possible lower state, with a gap or unpaired spins, though true metals can get that warning too. None was searched for.", "r²SCAN": 0.45, "PBEsol": 0.48, "LAK": 0.47, "HSE06": 0.51, "r²SCAN with spin–orbit coupling": 0.45}, {"member": "TiRuP (P-62m)", "note": "In HSE06 the program warned of a possible lower state, with a gap or unpaired spins, though true metals can get that warning too. None was searched for.", "r²SCAN": 2.4, "PBEsol": 2.5, "LAK": 2.2, "HSE06": 0.59, "r²SCAN with spin–orbit coupling": 2.3}, {"member": "ZrRuP (P-62m)", "note": "In HSE06 the program warned of a possible lower state, with a gap or unpaired spins, though true metals can get that warning too. None was searched for.", "r²SCAN": 2.6, "PBEsol": 2.7, "LAK": 2.4, "HSE06": 1.6, "r²SCAN with spin–orbit coupling": 2.5}, {"member": "HfRuP (P-62m)", "note": "In HSE06 the program warned of a possible lower state, with a gap or unpaired spins, though true metals can get that warning too. None was searched for.", "r²SCAN": 2.5, "PBEsol": 2.7, "LAK": 2.4, "HSE06": 1.5, "r²SCAN with spin–orbit coupling": 2.5}], "agreement": {"margin": 0.01, "all methods": {"on_each_member's_sign": {"agree": 4, "disagree": 0}, "on_each_pair's_order": {"agree": 5, "disagree": 0, "too_close_to_tell": 1}}, "PBEsol against r²SCAN": {"on_each_member's_sign": {"agree": 4, "disagree": 0}, "on_each_pair's_order": {"agree": 5, "disagree": 0, "too_close_to_tell": 1}, "mean_difference": 0.108, "mean_absolute_difference_as_percent_of_the_mean_size": 5.4, "mean_absolute_difference_in_changes_between_members_as_percent_of_their_mean_size": 7.8}, "LAK against r²SCAN": {"on_each_member's_sign": {"agree": 4, "disagree": 0}, "on_each_pair's_order": {"agree": 5, "disagree": 0, "too_close_to_tell": 1}, "mean_difference": -0.12, "mean_absolute_difference_as_percent_of_the_mean_size": 6.5, "mean_absolute_difference_in_changes_between_members_as_percent_of_their_mean_size": 11.6}, "HSE06 against r²SCAN": {"on_each_member's_sign": {"agree": 4, "disagree": 0}, "on_each_pair's_order": {"agree": 6, "disagree": 0}, "mean_difference": -0.938, "mean_absolute_difference_as_percent_of_the_mean_size": 48.7, "mean_absolute_difference_in_changes_between_members_as_percent_of_their_mean_size": 85.6}, "r²SCAN with spin–orbit coupling against r²SCAN": {"on_each_member's_sign": {"agree": 4, "disagree": 0}, "on_each_pair's_order": {"agree": 5, "disagree": 0, "too_close_to_tell": 1}, "mean_difference": -0.05, "mean_absolute_difference_as_percent_of_the_mean_size": 2.5, "mean_absolute_difference_in_changes_between_members_as_percent_of_their_mean_size": 6.1}}}]}